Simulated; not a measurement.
{"formula": "V2RhIr", "space_group": "P4/mmm", "property": "plasma frequency and Fermi velocity", "method": {"name": "r²SCAN", "program": "The DFT code and BoltzTraP2 26.3.1", "known_error": "In our tests on 28 metals, its plasma frequencies missed the measured ones by 13% in the median and were mostly too high, most of all in the magnets Fe and FeSn, at 1.7 and 2.6 times the measured."}, "notes": ["BoltzTraP2 interpolated the bands from 15972 irreducible k-points. The sums over the Fermi surface are at 300 K, without spin–orbit coupling, averaged over magnetic domains. The plasma frequency is Drude's, unscreened. All electrons are taken to have one mean free path λ, which isn't calculated. Correlations that make electrons heavier are left out.", "These are the figures of the magnetic order that is given, and can change much with that order."], "caution": "The crystal's structure or ground state is in some doubt; see the notes after the results.", "structure": {"cell": {"a": 3.872, "c": 3.623}, "sites": [["V", "2e", 0, 0.5, 0.5], ["Rh", "1a", 0, 0, 0], ["Ir", "1c", 0.5, 0.5, 0]], "relaxed_in": "r²SCAN", "starting_structure": "a calculated one from the Alexandria database"}, "values": {"plasma_frequency_eV": 5.52, "rms_fermi_velocity_1e5_m_per_s": 4.43, "resistivity_times_mean_free_path_1e-16_ohm_m2": 7.71, "lowest_plasma_frequency_eV": 5.15, "highest_plasma_frequency_eV": 6.19, "resistivity_times_mean_free_path_along_best_axis_1e-16_ohm_m2": 6.48, "resistivity_times_mean_free_path_along_worst_axis_1e-16_ohm_m2": 8.52}, "ground_state": {"method": "r²SCAN", "program": "dft", "energy_above_hull_meV_per_atom": 41, "magnetic_order": "antiferromagnetic"}, "notes_on_the_results": {"notes": ["The plasma frequency is 5.15 eV in the ab plane and 6.19 along c, with a root mean square of 5.52. On their own k-mesh, these sums have 0.81 states per eV and atom at the Fermi level.", "The resistivity times λ is 8.52 × 10⁻¹⁶ Ω m² in the ab plane and 6.48 along c, with a harmonic mean of 7.71.", "The remaining notes are on the crystal's structure and ground state.", "DFT often gives a metal weak moments that the real one lacks, so this one's may not be real.", "In its magnetic order, a distortion strains the crystal by up to 0.3%, which is averaged out in the structure that is given."]}, "run_times": {"this_property": ["r²SCAN single point with band energies, 88 runs (16 atoms, 936 k-points, spin-polarised): from 49 s (bands at 285 k-points) to 4.9 min (bands at 363 k-points) on 16 vCPUs, summing to 2.7 h.", "BoltzTraP2, band interpolation and Boltzmann transport, 5 runs (16 atoms, 32 bands): from 8 s (70 irreducible k-points) to 74 s (2,892 irreducible k-points) on 4 vCPUs (AMD EPYC), summing to 2.0 min.", "BoltzTraP2, band interpolation and Boltzmann transport, 2 runs (16 atoms, 32 bands): 4.0 min (7,875 irreducible k-points) and 14 min (15,972 irreducible k-points) on 32 vCPUs (AMD EPYC).", "Together these used 53 vCPU-hours."]}}